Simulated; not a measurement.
{"formula": "Cs6Br5", "space_group": "C2/m", "property": "relaxed structure and formation energy", "method": {"name": "r²SCAN+rVV10", "program": "dft"}, "notes": ["A learned potential took the relaxation's first steps, and DFT finished it. No distortion of lower symmetry was looked for, except any that an order of spins or orbitals brings, so the crystal may be unstable against one.", "A label such as Cs1 counts that element's sites, in the structure's order.", "The formation energy is relative to bcc Cs and solid Br₂.", "Our list of phases has no other structure of this formula, so none was compared.", "Its gap is called direct or indirect in the zone of the magnetic cell, which is twice as large as the crystal's primitive cell and folds its bands.", "r²SCAN+rVV10 can choose the wrong magnetic order, or give one to a crystal that really has none."], "structure": {"cell": {"a": 8.867, "b": 15.355, "c": 8.867, "beta": 109.5}, "sites": [["Cs", "4i", 0.25, 0, 0.7508], ["Cs", "8j", 0.2502, 0.1666, 0.2503], ["Br", "2a", 0, 0, 0], ["Br", "4g", 0, 0.3325, 0], ["Br", "4h", 0, 0.1665, 0.5]], "relaxed_in": "r²SCAN+rVV10", "before_relaxation": {"source": "a calculated one from the Alexandria database", "space_group": "C2/m", "cell": {"a": 9.077, "b": 15.72, "c": 9.08, "beta": 109.45}, "sites": [["Cs", "4i", 0.2463, 0, 0.7525], ["Cs", "8j", 0.247, 0.1689, 0.2477], ["Br", "2a", 0, 0, 0], ["Br", "4g", 0, 0.3344, 0], ["Br", "4h", 0, 0.1669, 0.5]]}}, "values": {"formation_energy_eV_per_atom": -1.819, "energy_above_hull_meV_per_atom": 54, "cohesive_energy_eV_per_atom": 2.92, "band_gap_eV": 0.6, "gap_is_direct": false, "least_direct_gap_eV": 0.8, "density_g_per_cm3": 3.49, "volume_Å3_per_atom": 51.73, "magnetic_order": "antiferromagnetic", "kind_of_order_is_decided_in_this_method": true, "net_moment_μB_per_formula_unit": 0.0, "dimensions_of_bonding": 3, "is_polar": false, "nearest_neighbours_Å": {"Cs–Br": 3.61}, "neighbours": {"Cs1": "5 Br (1 at 3.61, 2 at 3.62 and 2 at 3.63 Å) [CsBr₅ square pyramid]", "Cs2": "5 Br (1 at 3.61 and 4 at 3.62 Å) [CsBr₅ square pyramid]", "Br1": "6 Cs (2 at 3.61 and 4 at 3.62 Å)", "Br2": "6 Cs (2 at 3.61, 2 at 3.62 and 2 at 3.63 Å)", "Br3": "6 Cs at 3.62 Å"}, "lowest_mixture_of_other_formulas": [{"formula": "CsBr", "space_group": "Pm-3m", "share_of_atoms": 0.909, "formation_energy_eV_per_atom": -2.06, "structure_is_from": "the Materials Project"}, {"formula": "Cs", "share_of_atoms": 0.091}], "energy_above_that_mixture_meV_per_atom": 54}, "notes_on_the_results": {"notes": ["The hull is built from a list of measured and predicted phases of these elements, in the same method. Most of those were relaxed by a learned potential and then loosely by DFT, which in a few left the potential's cell as it was. Unlike the crystal, the competing phases and elements weren't searched for opposed orders of spins that no one atom holds, which could lower some of them.", "Each spin is spread over several atoms or lies between them. The spin density's absolute value adds up to 0.94 μB per formula unit, and the moments within atomic spheres, without their signs, to 0.11. The state that counts as parallel spins has a net moment of 1.00 μB per formula unit."], "on_the_method": {"known_error": "On compounds with a large volume per atom in our tests, it missed measured formation enthalpies by 0.06 eV per atom and volumes by 1.7% on average. Its competing phases and elements may have used any of our builds. Put on one zero, their energies agreed within 0.13 meV per atom in nine of ten, but about one magnetic run in fifty ended in another state."}}, "run_times": {"relaxation_and_ground_state": ["The learned potential PET-MAD, first guess at the structure, which DFT may not use (11 atoms): 10 s on 4 vCPUs (Intel Xeon).", "r²SCAN+rVV10 single point, 11 runs (spin-polarised): from 4 s to 14 s (both of those: 11 atoms, 3×3×3 k-mesh, light settings) on 16 vCPUs, summing to 85 s.", "r²SCAN+rVV10 single point, 3 runs (11 atoms, light settings): from 10 s (3×3×3 k-mesh) to 29 s (24 k-points, spin-polarised) on 4 vCPUs (Intel Xeon), summing to 63 s.", "r²SCAN+rVV10 relaxation, 6 runs (11 atoms): from 7 s (32 k-points, 5 steps) to 16 s (180 k-points, 2 steps) on 16 vCPUs, summing to 70 s.", "r²SCAN+rVV10 single point, 20 runs (spin-polarised): from 13 s (11 atoms, 12 k-points, light settings) to 3.7 min (22 atoms, 40 k-points) on 4 vCPUs (Intel Xeon), summing to 19 min.", "r²SCAN+rVV10 single point, 2 runs (22 atoms, 40 k-points, spin-polarised): 64 to 71 s each on 16 vCPUs (Intel Xeon).", "r²SCAN+rVV10 relaxation (22 atoms, 45 k-points, spin-polarised, 2 steps): 43 s on 16 vCPUs (Intel Xeon).", "r²SCAN+rVV10 single point with band energies, 2 runs (22 atoms, 45 k-points, spin-polarised): 2.4 min (bands at 57 k-points) and 3.5 min (bands at 70 k-points) on 16 vCPUs (Intel Xeon).", "Together these used 4.4 vCPU-hours."]}}